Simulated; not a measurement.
{"step": "CoH(PF3)4* → CoH(PF3)3* + PF3*", "covered_by": "Si*, 22 in the cell, or 14.1 a nm²", "face": "CoSi(100)", "about": "Part of a network of reactions for the thermal atomic layer deposition of CoSi on itself. The slab was cut from the crystal at rev-vdW-DF2's lattice (a = 4.419 Å), and is 7.5 Å thick, with its lowest 50% of atoms held and Co and Si outermost. In rev-vdW-DF2 it had the lowest surface energy, by only 1 to 3%, of 29 endings of 6 low-index faces that aren't polar, each in its smallest cell, at chemical potentials midway between those of the film's equilibria with its two neighbouring solids. In rev-vdW-DF2's tests of this slab with Cl, CO and an adatom, a finer k-mesh than the energies' moved an energy of adsorption by up to 0.008 eV (0.5%), a wider cell (where the site was the same) by 0.005 eV (0.3%), and more held layers by 0.01 eV (0.7%), where the percentages are of those energies' mean size. The clean slab has no moment in rev-vdW-DF2, but r²SCAN+rVV10 has a magnetic state that is 20 meV an atom lower, which isn't used.", "method": "Plane-wave PAW DFT in our DFT code. rev-vdW-DF2 made the structures and vibrations, from starts that learned potentials proposed, and r²SCAN+rVV10, optB88-vdW and RPBE are single points on those structures. optB88-vdW is close kin to rev-vdW-DF2, so their agreement shows little. RPBE has no dispersion, so it binds large fragments too weakly, to the slab and to each other. A star marks what is adsorbed. Energies are electronic, with no zero-point energy unless they say so. PET-MAD ran with D3 dispersion. The slab is Co64Si64, with its lowest 64 atoms held, in a cell of 1.56 nm² by 30 Å, with a dipole correction. Its k-mesh is 2×2 shifted for structures and 2×2 shifted for energies, which are extrapolated from a Gaussian smearing of 0.2 eV. Each energy had a search for lower electronic states. rev-vdW-DF2's also tested for a magnet, and the other methods have spin only where it found one. In a bond or a structure the slab's atoms are marked (s) and the layer's (l), and z is from the slab's highest atom under the layer alone. Atoms count as bonded within 1.22 times the sum of their covalent radii plus 0.1 Å, and hollows of different stacking aren't told apart. Wavenumbers are with the slab held still, so by the reduced mass the stretch of a bond to one of its atoms is too low, by up to about half where that atom is much the lighter. The layer is held still too, so the stretch of a heavy atom's bond to one of its light atoms can be several times too low. The layer serves as the surface. Its atoms stay near their places in the lowest arrangement found in which all touch the slab, and none of the slab's moves by over about 1.8 Å. Each energy is taken against that layer alone. Whatever the equation names is added to the whole layer. Whether such a layer would form, or last at a process's temperature, isn't tested here. Each reactant and product is at its lowest found, in a cell of its own with the whole layer. But CoH(PF3)4* was sought by landing the free molecule, so a lower form may lie behind a barrier. A path may pass through such a form, and the values still count from the given one.", "the_layer_alone_in_rev-vdW-DF2": {"copies_by_their_bonds": {"Si to 1 Co and 1 Si": 10, "Si to 2 Co and 2 Si": 4, "Si to 2 Co and 3 Si": 2, "Si to 1 Co": 2, "Si to 2 Co and 1 Si": 2, "Si to 1 Si": 2}, "contacts_of_bonding_length_between_copies": {"Si–Si": 30}}, "search": "The learned potential PET-MAD began 18 scans and 40 guesses with the bonds half made, and refined the lowest. DFT tried 2 of its lowest paths, and a lower one may exist. Moves between sites are taken to be faster than the step.", "known_errors": ["Against 15 barriers of small molecules on Ru, Rh, Ir and NiAl, derived from measurements (three are those of functionals that match molecular beams, one of them RPBE), the mean absolute error was 0.41 eV (46% of the mean size) in rev-vdW-DF2, 0.50 (55%) in r²SCAN+rVV10, 0.35 (39%) in optB88-vdW and 0.16 (18%) in RPBE. On average rev-vdW-DF2 put the 7 from the gas 0.56 eV (77%) too low, the 5 splittings on the surface 0.29 eV (31%) too low and the 3 recombinations 0.28 eV (22%) too high. In rev-vdW-DF2, 29 differences between them of over 0.2 eV (0.87 on average) were 58% off, and 86% had the right sign. So rev-vdW-DF2 missed our pass mark (0.2 eV and 25%, with differences under 50% off and 85% right in sign). RPBE met it. Trends between faces are barely tested. No measured case had a halogen, a precursor or a large ligand, or was on Mo or a silicide.", "In all 26 whole reactions that were checked against tabulated enthalpies (of metal halides, carbonyls and RuO₄), all four methods put the way from the gaseous precursor to the film too far uphill, by a mean 1.6 to 1.9 eV a molecule (47% to 57% of the mean size). Their spread doesn't show this error, and how it's shared among the steps is unknown.", "That check is of clean faces. Among spectators only two values were checked, water's binding among O on Ru and CO's barrier to burning among O on Rh (with 0.44 of a layer, against the measured 0.5), and the mean absolute error was 0.18 eV (20% of the mean size) in rev-vdW-DF2, 0.33 (37%) in r²SCAN+rVV10, 0.18 (21%) in optB88-vdW and 0.27 (30%) in RPBE. These are too few for a pass.", "A lower arrangement may exist. A fragment that is no step's reactant has seldom had such a start.", "Of 161 random states and tops on covered faces, a search twice as long from another seed found one lower by over 0.1 eV for 29 (18%), by 1.12 eV at most, and only a higher one for 25. It found one for 1 of the 2 that had none.", "In 14 random cases with no spin in the narrower cells, VASP's r²SCAN+rVV10 gave the saddles' heights over their two ends within 0.008 eV of this program's on average (1.0% of their mean size), and 0.04 eV at worst."], "outcome": "The top is a saddle that was converged on DFT's forces, with a negative curvature along its mode. DFT relaxations from its two sides gave the structures before and after it. Those could stop at 0.05 eV/Å, so either may be a shelf and no true minimum.", "top_above_the_reactants_eV": {"covered": {"rev-vdW-DF2": 1.25, "r²SCAN+rVV10": 1.44, "optB88-vdW": 1.22, "RPBE": 1.87, "range": "0.65 eV, 45% of their mean size (0.22 eV without RPBE)"}}, "top_above_the_free_molecule_eV": {"covered": {"rev-vdW-DF2": 0.6, "r²SCAN+rVV10": 0.74, "optB88-vdW": 0.36, "RPBE": 2.15, "range": "1.79 eV, 186% of their mean size (0.38 eV without RPBE)", "signs": "agree"}}, "rates": {"about": "By transition-state theory, at kT/h over the highest in free energy of the top and the two sides, with no tunnelling, diffusion or count of equivalent paths. Where two fragments meet, a constant is per site, and is to be multiplied by both coverages. The adsorbate's atoms vibrate harmonically on a rigid slab, with imaginary modes and those under 50 cm⁻¹ raised to that, which understates the entropy of what is loosely bound. They leave out the layer's own vibrations and the entropy of its arrangements. The products apart have no energy here, so no rise to them is counted.", "°C": [200, 300, 400], "forward": {"rev-vdW-DF2_zero_point_change_to_the_top_eV": -0.05, "rev-vdW-DF2_prefactor_over_the_top_at_300_°C_per_s": "2.5e+11", "log10_rate_constant_per_s": {"rev-vdW-DF2": [-1.4, 0.8, 2.4], "r²SCAN+rVV10": [-3.4, -0.8, 1.0], "optB88-vdW": [-1.1, 1.1, 2.7], "RPBE": [-8.0, -4.6, -2.2], "range": [6.9, 5.7, 4.9], "range_without_RPBE": [2.3, 1.9, 1.7]}}, "from_the_gas": {"about": "Of an ideal gas that is trapped at every collision, and then either leaves or takes this step, on 15 sites a nm².", "collisions_per_site_and_s_at_10_Pa": [4000.0, 3600.0, 3300.0], "log10_chance_per_collision": {"rev-vdW-DF2": [-12.7, -11.5, -10.6], "r²SCAN+rVV10": [-14.2, -12.7, -11.6], "optB88-vdW": [-10.2, -9.4, -8.8], "RPBE": [-29.2, -25.1, -22.2], "range": [19.0, 15.7, 13.4], "range_without_RPBE": [4.0, 3.3, 2.8]}}}, "in_rev-vdW-DF2": {"apart": {"CoH(PF3)4*": "no bond to the slab"}, "along_the_path": {"before": {"eV_against_the_top_on_the_structures_mesh": -1.24, "parting_Co1–P7_Å": 2.06, "bonded": "no bond to the slab"}, "top": {"eV_against_the_top_on_the_structures_mesh": 0.0, "parting_Co1–P7_Å": 2.39, "bonded": "P to 1 Si; H to 1 Si"}, "after": {"eV_against_the_top_on_the_structures_mesh": -1.68, "parting_Co1–P7_Å": 5.72, "bonded": "Co to 2 Si; H to 1 Si"}}, "at_the_top": {"bonds_to_the_slab_Å": {"P7–Si(l)": [2.5], "H18–Si(l)": [1.66]}, "own_bonds_Å": {"Co1–P3": 2.1, "F2–P3": 1.59, "P3–F4": 1.58, "P3–F5": 1.57, "Co1–P7": 2.39, "F6–P7": 1.63, "P7–F8": 1.61, "P7–F9": 1.64, "Co1–P11": 2.08, "F10–P11": 1.59, "P11–F12": 1.59, "P11–F13": 1.57, "Co1–P15": 2.1, "F14–P15": 1.59, "P15–F16": 1.58, "P15–F17": 1.59, "Co1–H18": 1.66}, "bader_charge_e": -0.95, "bader_charges_e": {"Co1": 0.11, "F2": -0.8, "P3": 2.33, "F4": -0.8, "F5": -0.78, "F6": -0.8, "P7": 1.96, "F8": -0.81, "F9": -0.79, "F10": -0.79, "P11": 2.33, "F12": -0.81, "F13": -0.78, "F14": -0.81, "P15": 2.35, "F16": -0.79, "F17": -0.8}, "work_function_eV": {"the_layer_alone": 4.49, "with_it": 5.14}, "wavenumbers_cm-1": "11i 16 22 27 36 41 45 57 62 65 79 97 107 115 131 139 171 181 184 203 204 211 212 216 280 301 320 333 344 350 353 365 372 376 412 480 482 486 494 513 640 691 738 773 780 789 801 813 820 826 837 866 992 1375"}}, "notes": ["CoH(PF3)4* is taken as it lands from the gas, with no full bond from its Co to the slab. A form with one may be much lower, and may be the one in which it lands on another face.", "The clean face's top is no saddle.", "In RPBE the reactant lies above the free molecule at this structure, so barriers and rates from that state mean little there."], "run_times": ["a search for a fragment's layers with the learned potential PET-MAD (160 atoms): 7,965 s on 16 vCPUs (AMD EPYC).", "anneals by molecular dynamics, and relaxations with a learned potential, and not DFT (150 atoms): 121 s on one shared H100.", "relaxations with a learned potential, and not DFT (150 atoms): 2 s on one shared H100.", "rev-vdW-DF2 relaxation of a slab in our DFT code, 5 runs (150 atoms): 144 to 285 s each on 16 vCPUs (AMD EPYC, Intel Xeon).", "rev-vdW-DF2 single point on a slab in our DFT code, with a search for lower electronic states, 4 runs (150 to 168 atoms): 52 to 1,155 s each on 16 vCPUs (AMD EPYC).", "a search for a fragment's poses with the learned potential PET-MAD (168 atoms): 2,431 s on 16 vCPUs (Intel Xeon).", "a search for a step's saddles with the learned potential PET-MAD (168 atoms): 4,818 s on 16 vCPUs (AMD EPYC).", "rev-vdW-DF2 search for a saddle and its ends in our DFT code, with the learned potential PET-MAD choosing the steps (168 atoms): 8,312 s on 16 vCPUs (Intel Xeon).", "r²SCAN+rVV10 single point on a slab in our DFT code, with a search for lower electronic states, 2 runs (150 to 168 atoms): 408 to 496 s each on 16 vCPUs (Intel Xeon).", "optB88-vdW single point on a slab in our DFT code, with a search for lower electronic states, 2 runs (150 to 168 atoms): 60 to 116 s each on 16 vCPUs (AMD EPYC, Intel Xeon).", "RPBE single point on a slab in our DFT code, with a search for lower electronic states, 2 runs (150 to 168 atoms): 80 to 91 s each on 16 vCPUs (Intel Xeon).", "rev-vdW-DF2 force constants of an adsorbate by finite differences in our DFT code, 3 runs (168 atoms): 1,153 to 1,590 s each on 16 vCPUs (AMD EPYC)."]}